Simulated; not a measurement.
{"formula": "Cd2SnSiAs4", "space_group": "I-42m", "property": "phonon spectrum", "method": {"name": "harmonic phonons by finite displacements in r²SCAN+rVV10", "program": "The DFT code for the forces and phonopy 4.13 for the interpolation, with our own scripts for the force constants and sums", "known_error": "In our tests on crystals that r²SCAN makes metals without moments, the entropy at 298 K was typically 2% from the measured one and at worst 13% too low (13 crystals), the highest optical frequency at Γ, without any longitudinal shift, typically 4% and at worst 14% (14), and the zone's boundary wasn't tested."}, "notes": ["The force constants are from frozen waves at 4 distinct wavevectors, on a superlattice that is at least 11 Å across.", "The electrons are smeared by 0.15 eV, which weakens any anomaly that comes from the Fermi surface.", "The sums over the modes are given whether or not the crystal survives to each temperature, and leave out anharmonicity, thermal expansion and the electrons' part.", "The k-points can move a metal's low modes far: in our tests a denser mesh raised one by half in one metal, and made a large imaginary one real in another.", "An instability that the Fermi surface causes between the calculated wavevectors could be missed, as could a weak one to a uniform strain.", "The Debye temperature is that of a Debye spectrum with the same mean frequency, and can lie far from the usual one, which rests on the sound waves.", "The dispersion's lines are in the reciprocal axes of the conventional cell, and run from Γ up to the wave that doubles the primitive cell. A point with * is interpolated, which is least sure for the lowest branches, and can make a real mode imaginary.", "Wavevectors q are in the reciprocal axes of the conventional cell.", "The values leave out spin–orbit coupling."], "caution": "Some of these results are doubtful; see the notes after them.", "structure": {"cell": {"a": 5.803, "c": 12.229}, "sites": [["Cd", "4d", 0, 0.5, 0.25], ["Sn", "2a", 0, 0, 0], ["Si", "2b", 0, 0, 0.5], ["As", "8i", 0.2289, 0.2289, 0.3814]], "relaxed_in": "r²SCAN+rVV10", "starting_structure": "a calculated one from the Alexandria database"}, "values": {"has_imaginary_modes": false, "highest_frequency_cm-1": 400, "optical_frequencies_at_gamma_cm-1": [47, 47, 50, 83, 83, 89, 168, 174, 174, 180, 180, 201, 201, 208, 208, 215, 216, 229, 346, 346, 396], "frequencies_at_zone_boundary_cm-1": {"q = (1/2, 1/2, 0)": [30, 39, 45, 47, 49, 63, 73, 74, 127, 148, 157, 173, 194, 195, 198, 202, 202, 213, 214, 224, 228, 349, 362, 397], "q = (0, 0, 1)": [33, 38, 38, 52, 52, 69, 69, 70, 110, 121, 186, 186, 190, 200, 200, 202, 206, 206, 215, 217, 226, 352, 352, 400], "q = (1/2, 0, 1/2)": [48, 49, 49, 54, 67, 74, 87, 89, 111, 131, 153, 161, 185, 195, 203, 206, 212, 213, 217, 219, 222, 353, 355, 371]}, "dispersion_cm-1": {"(ζ, 0, 0)": {"ζ = 0": [0, 0, 0, 47, 47, 50, 83, 83, 89, 168, 173, 173, 180, 181, 201, 201, 208, 208, 215, 216, 229, 346, 346, 396], "ζ = 1/4*": [29, 35, 47, 50, 61, 62, 74, 81, 94, 154, 164, 168, 184, 187, 202, 206, 208, 209, 215, 218, 227, 349, 350, 384], "ζ = 1/2*": [43, 50, 52, 56, 62, 75, 88, 89, 108, 135, 150, 164, 183, 192, 203, 210, 212, 213, 215, 220, 222, 353, 355, 371], "ζ = 3/4*": [40, 44, 47, 58, 59, 73, 75, 78, 109, 128, 160, 179, 187, 198, 204, 206, 209, 214, 214, 216, 224, 353, 355, 387], "ζ = 1": [33, 38, 38, 52, 52, 69, 69, 70, 110, 121, 186, 186, 190, 200, 200, 202, 206, 206, 215, 217, 226, 352, 352, 400]}, "(ζ, ζ, 0)": {"ζ = 0": [0, 0, 0, 47, 47, 50, 83, 83, 89, 168, 173, 173, 180, 181, 201, 201, 208, 208, 215, 216, 229, 346, 346, 396], "ζ = 1/8*": [20, 23, 40, 47, 51, 60, 77, 78, 94, 158, 166, 174, 182, 187, 201, 204, 207, 209, 215, 217, 228, 347, 348, 390], "ζ = 1/4*": [33, 45, 46, 54, 61, 63, 67, 87, 100, 144, 162, 174, 187, 187, 200, 205, 208, 212, 215, 221, 225, 350, 353, 384], "ζ = 3/8*": [38, 39, 50, 50, 63, 63, 69, 73, 119, 146, 158, 173, 188, 192, 200, 203, 205, 213, 218, 222, 225, 349, 359, 391], "ζ = 1/2": [30, 39, 45, 47, 49, 63, 73, 74, 127, 148, 157, 173, 194, 195, 198, 202, 202, 213, 214, 224, 228, 349, 362, 397]}, "(0, 0, ζ)": {"ζ = 0": [0, 0, 0, 47, 47, 50, 83, 83, 89, 168, 173, 173, 180, 181, 201, 201, 208, 208, 215, 216, 229, 346, 346, 396], "ζ = 1/4*": [15, 15, 30, 48, 48, 48, 80, 80, 87, 163, 176, 176, 182, 183, 201, 201, 207, 207, 215, 219, 228, 347, 347, 397], "ζ = 1/2*": [28, 28, 42, 51, 51, 56, 74, 74, 85, 152, 180, 180, 185, 190, 200, 200, 207, 207, 215, 222, 225, 349, 349, 398], "ζ = 3/4*": [35, 35, 36, 52, 52, 69, 69, 69, 94, 136, 184, 184, 189, 198, 200, 200, 206, 206, 215, 221, 225, 351, 351, 399], "ζ = 1": [33, 38, 38, 52, 52, 69, 69, 70, 110, 121, 186, 186, 190, 200, 200, 202, 206, 206, 215, 217, 226, 352, 352, 400]}}, "density_of_states": {"bin_width_cm-1": 20, "percent_of_modes": [0, 4, 14, 12, 5, 2, 2, 6, 5, 9, 22, 7, 0, 0, 0, 0, 0, 8, 1, 3]}, "mean_frequency_cm-1": 167, "mean_frequency_by_element_cm-1": {"Cd": 104, "Sn": 127, "Si": 319, "As": 170}, "debye_temperature_of_the_mean_frequency_K": 320, "widest_gap_cm-1": 117, "branch_groups": [{"branches": 21, "range_cm-1": [0, 229], "kinetic_energy_percent": {"As": 55, "Cd": 29, "Sn": 14}}, {"branches": 2, "range_cm-1": [346, 362], "kinetic_energy_percent": {"Si": 82, "As": 18}}, {"branches": 1, "range_cm-1": [371, 400], "kinetic_energy_percent": {"Si": 82, "As": 17}}], "zero_point_energy_meV_per_atom": 31.0, "vibrational_free_energy_meV_per_atom": {"50 K": 30, "100 K": 25, "200 K": 2, "298 K": -30, "600 K": -174, "1000 K": -424}, "vibrational_entropy_J_per_K_mol_atoms": {"50 K": 5.9, "100 K": 14.4, "200 K": 27.6, "298 K": 36.6, "600 K": 53.4, "1000 K": 66.0}, "isochoric_heat_capacity_J_per_K_mol_atoms": {"50 K": 8.7, "100 K": 15.9, "200 K": 21.6, "298 K": 23.3, "600 K": 24.5, "1000 K": 24.8}, "isochoric_specific_heat_at_298_K_J_per_g_K": 0.277, "mean_on_site_force_constant_N_per_m": {"Cd": 101, "Sn": 144, "Si": 184, "As": 152}, "rms_displacement_along_one_axis_at_298_K_Å": {"Cd": 0.132, "Sn": 0.104, "Si": 0.096, "As": 0.107}, "rms_displacement_along_one_axis_at_0_K_Å": {"Cd": 0.046, "Sn": 0.04, "Si": 0.05, "As": 0.043}, "rms_displacement_by_axis_at_298_K_Å": {"Cd": {"c": 0.13, "perpendicular to c": 0.134}, "Sn": {"c": 0.111, "perpendicular to c": 0.101}, "Si": {"c": 0.098, "perpendicular to c": 0.095}, "As": {"c": 0.101, "perpendicular to c": 0.109}}}, "ground_state": {"method": "r²SCAN+rVV10", "program": "dft", "energy_above_hull_meV_per_atom": 48, "magnetic_order": "none"}, "notes_on_the_results": {"notes": ["The zone's boundary is listed only where a wave doubles the cell. The softest mode there has 68% of its kinetic energy on Cd and 32% on As, and moves the atoms mostly perpendicular to c. Cd moves furthest.", "It's calculated as a metal, without LO–TO splitting, so if the real crystal has a gap, the top of each band of modes may be too low.", "The remaining notes are on the crystal's structure and ground state.", "Another structure of this formula, one from OQMD in space group I-4, lies 46 meV per atom below the crystal.", "The ground state's bands, in r²SCAN+rVV10, touch or overlap only slightly, and that functional can close a real gap."]}, "run_times": {"this_property": ["r²SCAN+rVV10 single point (8 atoms, 512 k-points): 48 s on 4 vCPUs (AMD EPYC).", "r²SCAN+rVV10 single point, 34 runs: from 26 s (8 atoms, 512 k-points) to 1.8 min (16 atoms, 256 k-points) on 16 vCPUs (AMD EPYC), summing to 31 min.", "phonopy, phonon spectrum and thermal properties from given force constants (8 atoms): 2 s on 4 vCPUs (AMD EPYC).", "phonopy, phonon density of states from given force constants (8 atoms): 2 s on 4 vCPUs (AMD EPYC).", "phonopy, phonon dispersion from given force constants (8 atoms): 2 s on 4 vCPUs (AMD EPYC).", "Together these used 8.4 vCPU-hours."]}}